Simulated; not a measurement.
{"formula": "CePdSb", "space_group": "P6_3/mmc", "property": "electric field gradients and quadrupole couplings", "method": {"name": "r²SCAN", "program": "our DFT code", "known_error": "In our tests on 74 crystals, none a known magnet or with a U, 83 quadrupole couplings lay typically 10% from the measured ones, but small ones can be far off, and in four salts with nearly degenerate d orbitals Fe's Mössbauer splittings were mostly 1.6 to 3 times too large."}, "notes": ["The gradients are for atoms at rest. Vzz is the tensor's principal value of largest size. A coupling is the size of eQVzz/h, for the isotope's tabulated quadrupole moment Q (Stone, IAEA, INDC(NDS)-0833, 2021).", "Spin–orbit coupling is left out, which can move the gradients at and beside Ce and Sb. In our tests it moved some heavy elements' by next to nothing, and Bi's in Bi₂Se₃ by over half.", "The gradient at Pd is what is left of large parts that cancel. In our repeats of gradients over 0.3 × 10²¹ V/m² that passed our other checks, our DFT code's and VASP's sizes differed by over a quarter at 3 of 36 sites of Pd and 12 of 55 of Pt.", "The gradients are those of the magnetic state, whose order, uneven filling of the orbitals or slight distortion can give a site a gradient or an asymmetry that the structure's symmetry forbids. Where it makes a site's atoms differ, the largest is given. An NQR line leaves out the hyperfine field of that order, which would split it.", "The remaining notes are on the crystal's structure and ground state.", "r²SCAN leaves the 4f electron of trivalent Ce at the Fermi level, which can make an insulator a metal. A partly filled 4f shell has several states in r²SCAN, and a calculation can end in one that is up to 0.1 eV per atom above the lowest.", "In our tests on intermetallic compounds and pnictides of trivalent Ce, HSE06 closed so narrow a gap in about half, and widened it in most others. So the gap in r²SCAN can be too wide as well as too narrow, and the crystal may be a metal.", "r²SCAN can choose the wrong magnetic order, or give one to a crystal that really has none."], "caution": "The crystal's structure or ground state is in some doubt; see the notes after the results.", "structure": {"cell": {"a": 4.608, "c": 8.114}, "sites": [["Ce", "2a", 0, 0, 0], ["Pd", "2c", "1/3", "2/3", 0.25], ["Sb", "2d", "1/3", "2/3", 0.75]], "relaxed_in": "r²SCAN", "starting_structure": "a calculated one from the Materials Project"}, "values": {"sites": {"Ce": {"Vzz_1e21_V_per_m2": null}, "Pd": {"Vzz_1e21_V_per_m2": 12.6, "asymmetry": 0.0, "isotope": "105Pd", "quadrupole_coupling_size_MHz": 201, "highest_NQR_line_MHz": 60.2}, "Sb": {"Vzz_1e21_V_per_m2": -9.75, "asymmetry": 0.0, "Vzz_axis": "along c", "isotope": "121Sb", "quadrupole_coupling_size_MHz": 128, "highest_NQR_line_MHz": 38.4}}}, "ground_state": {"method": "r²SCAN", "program": "our DFT code", "energy_above_hull_meV_per_atom": 0, "magnetic_order": "antiferromagnetic", "kind_of_order_is_decided_in_this_method": false}, "notes_on_the_results": {"notes": ["In 10²¹ V/m², Vzz comes out as −1.32 (asymmetry 0.04) at Ce. That isn't given as a value, since the f shell may be partly filled, and this calculation can't be relied on for which of its orbitals are filled.", "By Löwdin's projections, Sb's p orbital along the axis of Vzz holds 1.36 electrons, and the two across it 1.24 each on average. These counts move charge from anions to cations, so they compare only between sites with like neighbours, and to about 0.03 electron. In our tests an imbalance of under 0.2 electron followed the gradient poorly.", "The remaining notes are on the crystal's structure and ground state.", "The magnetic order is undecided, since the lowest states are too close to rank with confidence."]}, "run_times": {"this_property": ["Our DFT code, r²SCAN single point with electric field gradients, 2 runs (12 atoms, spin-polarised): 95 s (300 k-points) and 2.3 min (648 k-points) on 16 vCPUs (AMD EPYC).", "Our DFT code, r²SCAN single point (12 atoms, 432 k-points, spin-polarised): 2.1 min on 16 vCPUs (AMD EPYC).", "Together these used 95 vCPU-minutes."]}}